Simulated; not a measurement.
{"formula": "Cu6Al5", "space_group": "Cmmm", "property": "optical response and colour of a metal", "method": {"name": "r²SCAN", "program": "dft", "known_error": "In our tests on 21 metals, its reflectance near 633 nm missed the measured one by 4 percentage points in the median, but by 19 to 28 in copper, TiN and AuAl₂, and in an earlier test by 38 in VN."}, "notes": ["The spectrum is that of independent particles, without local fields or spin–orbit coupling. The free electrons' damping isn't calculated, but taken as 0.1 eV. The transitions between bands are smeared by 0.1 eV, and their lifetimes, which would smooth peaks and dips, are left out.", "A reflectance is a flat surface's at normal incidence, and the colour is that of its mirror reflection in daylight. They and ε are means over polarisations. The film is free-standing and has that mean ε, and the sunlight is AM1.5G. The sphere is far smaller than the wavelength, and a value for a range is a mean over photon energy. The dip is the lowest clear local minimum from 390 to 750 nm, and its place is only rough.", "r²SCAN puts the filled d bands of Cu too high, so any transitions from them begin too low, in a true metal by some tenths of an eV.", "The lowest plasmon is taken as the first energy at which ε₁ rises through zero with an ε₂ under 2, or under 5 if that zero is sharp. The strongest peak of energy loss can lie far higher. Over 8 eV ε₁ often grazes zero, so the plasmon can be many eV wide, and another zero could have counted. Its energy hasn't been tested against measurement."], "structure": {"cell": {"a": 4.082, "b": 12.146, "c": 5.951}, "sites": [["Cu", "4k", 0, 0, 0.2689], ["Cu", "8n", 0, 0.3431, 0.2622], ["Al", "2b", 0.5, 0, 0], ["Al", "4i", 0, 0.1654, 0], ["Al", "4j", 0, 0.1694, 0.5]], "relaxed_in": "r²SCAN", "starting_structure": "a calculated one from the Alexandria database"}, "values": {"unscreened_plasma_energy_of_free_electrons_eV": 6.25, "least_unscreened_plasma_energy_over_polarisations_eV": 5.89, "polarisation_of_plasmon_and_onset": "along a", "lowest_plasmon_eV": 15.99, "interband_onset_eV": null, "reflectance_percent": {"450 nm": 69, "550 nm": 69, "633 nm": 63, "650 nm": 61}, "permittivity_at_633_nm": {"ε1": -0.99, "ε2": 35}, "dip_in_reflectance": {"wavelength_nm": 700, "reflectance_percent": 59}, "interband_ε2": {"0.5 eV": 49, "0.75 eV": 56, "1 eV": 34, "1.25 eV": 26, "1.5 eV": 29, "2 eV": 36, "3 eV": 16, "5 eV": 5.7}, "plasmonic_quality_−ε1/ε2_at_633_nm": 0.03, "colour_CIELAB": {"L*": 86, "a*": -3, "b*": -1, "C*": 3}, "sunlight_absorbed_by_an_opaque_piece_percent": 31, "daylight_through_a_10_nm_film_percent": 12, "width_of_hyperbolic_range_eV": 0.0, "absorption_of_a_small_sphere_in_water_um2_per_um3": {"400 to 700 nm": 9.7, "700 to 1350 nm": 4.5}, "mean_interband_ε2_from_800_to_2500_nm": 38}, "ground_state": {"method": "r²SCAN", "program": "dft", "energy_above_hull_meV_per_atom": 86, "magnetic_order": "none"}, "notes_on_the_results": {"notes": ["The free electrons' plasma energy is 6.25 eV (6.9 along a, 5.9 along b and 5.9 along c). The plasmon is given for light polarised along a, where the crystal conducts best. That polarisation's ε₁ first rises through zero at 1.53 eV, but with an ε₂ of 24 that is too damped to count as a plasmon. The lowest zero that is sharp, or has little loss, is the plasmon at 15.99 eV.", "Up to 8 eV, the mean ε₂ of the transitions between bands has a local peak of 36 at 2.0 eV. For light polarised along a, the ε₂ of the transitions between bands is already over 1 at 0.3 eV, the lowest energy that is looked at, so no onset is given. A clear window, in which it stays under 1 just above the plasmon, is looked for only where the plasmon lies under 5 eV.", "At 633 nm, by axis, ε is 4.9 + 31i along a, −9.4 + 39i along b and 1.5 + 36i along c. Depending on the polarisation, it reflects 58% along a, 68% along b and 62% along c, a contrast of 10 points.", "The absorption of a small sphere of it in water has no strong, clear peak between 0.5 and 5 eV, but rises to 94 μm² per μm³ by 5 eV. The sphere's plasmon needs ε₁ near −3.5 and a small ε₂.", "From 1.54 eV to 2.08 eV, ε₁ is negative for one polarisation and positive for another. But to count as hyperbolic it has to be larger in size than ε₂ in both, and no such range is 0.05 eV wide. Within that stretch it comes nearest at 1.92 eV, where ε is 5.1 + 29i along a, −6.8 + 39i along b and 2.0 + 34i along c."]}, "run_times": {"this_property": ["r²SCAN single point with independent-particle optics (11 atoms, 432 k-points, 216-point k-mesh for the optics, 113 bands, k·p interpolation between the k-points): 1.7 min on 4 vCPUs (Intel Xeon)."]}}